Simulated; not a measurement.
{"formula": "Pt2Te3Se", "space_group": "C2/m", "property": "electric field gradients and quadrupole couplings", "method": {"name": "r²SCAN+rVV10", "program": "dft", "known_error": "In our tests on 74 crystals, 83 quadrupole couplings of various elements lay typically 10% from the measured ones, and within 25% four times in five, though small ones can be far off."}, "notes": ["The gradients are for atoms at rest. Vzz is the tensor's principal value of largest size. A site's number counts its element's sites in the structure's order.", "Spin–orbit coupling is left out, which can move the gradients at and beside Pt and Te. In our tests it moved some heavy elements' by next to nothing, and Bi's in Bi₂Se₃ by over half."], "caution": "Some of these results are doubtful; see the notes after them.", "values": {"sites": {"Pt1": {"Vzz_1e21_V_per_m2": null}, "Pt2": {"Vzz_1e21_V_per_m2": null}, "Te1": {"Vzz_1e21_V_per_m2": -2.94, "asymmetry": 0.95}, "Te2": {"Vzz_1e21_V_per_m2": 7.29, "asymmetry": 0.6}, "Te3": {"Vzz_1e21_V_per_m2": -6.81, "asymmetry": 0.66}, "Se": {"Vzz_1e21_V_per_m2": -4.77, "asymmetry": 0.01, "Vzz_axis": "at 61° to its shortest bond (to Pt)"}}}, "structure": {"cell": {"a": 12.57, "b": 3.976, "c": 12.531, "beta": 113.6}, "sites": [["Pt", "4i", 0.1214, 0, 0.3727], ["Pt", "4i", 0.3753, 0, 0.1263], ["Te", "4i", 0.1109, 0, 0.7258], ["Te", "4i", 0.1429, 0, 0.0243], ["Te", "4i", 0.3549, 0, 0.4769], ["Se", "4i", 0.4014, 0, 0.7685]], "relaxed_in": "r²SCAN+rVV10", "starting_structure": "a calculated one from the Alexandria database"}, "ground_state": {"method": "r²SCAN+rVV10", "program": "dft", "energy_above_hull_meV_per_atom": 16, "magnetic_order": "none"}, "notes_on_the_results": {"notes": ["In 10²¹ V/m², Vzz comes out as +7.98 (asymmetry 0.42) at Pt1 and +8.77 (asymmetry 0.28) at Pt2. That isn't given as a value, since it's what is left of large parts that cancel, on which our codes have disagreed.", "At Se, a coarser mesh of k-points changes the gradient by 7%.", "By Löwdin's projections, Se's p orbital along the axis of Vzz holds 1.49 electrons, and the two across it 1.45 each on average. These counts move charge from anions to cations, so they compare only between sites with like neighbours, and to about 0.03 electron. In our tests an imbalance of under 0.2 electron followed the gradient poorly.", "At Te1, Te2 and Te3, a coarser mesh of k-points may change the gradient by up to a quarter, or by 0.04 × 10²¹ V/m² where it is small.", "Where the asymmetry is near 1, Vzz's sign and axis say little."]}, "run_times": {"this_property": ["r²SCAN+rVV10 single point with electric field gradients, 2 runs (12 atoms): 20 s (320 k-points) and 29 s (735 k-points) on 16 vCPUs (AMD EPYC).", "r²SCAN+rVV10 single point (12 atoms, 320 k-points): 26 s on 16 vCPUs (AMD EPYC).", "Together these used 20 vCPU-minutes."]}}